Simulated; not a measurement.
{"material": "amorphous Al₀.₈Ti₀.₂O₁.₆ on GaN", "family": "amorphous insulators on GaN and silicon carbide", "design": {"channel": "GaN", "host": "Al", "guest": "Ti", "share": 0.2, "nitrogen": 0}, "what": "one cell of amorphous Al₀.₈Ti₀.₂O₁.₆", "formula": "Al36Ti9O72", "method": "Quenched from the melt with the learned potential PET-MAD, which also gave the vibrations, and relaxed with its cell in r²SCAN (our DFT code). The gap with vibrations is from one snapshot, so its difference from the gap at rest is noisy. A gap is at Γ. It passes over one filled level for every 20 anions, and up to as many empty ones that are spread over fewer than ten atoms. Our DFT code is version 0.2.0, and VASP is version 6.6.1, in our patched build r10. PET-MAD gives forces in two ways, as the gradient of its energy and by a quicker direct prediction, which needn't agree with it. This cell was quenched with the gradient, and the glasses in the method's own check against measurements with the direct forces. The optical permittivity is from r²SCAN in VASP.", "check_against_measurements": {"summary": "Barriers for holes were compared with 18 photoemission values from three groups, mostly of simple oxides on GaN. A change of insulator within one group's values was 0.63 eV off, against 1.03 eV for predicting no change, but among the metal oxides alone it was hardly better than predicting no change. Barriers for electrons failed the same check (1.6 eV off, no better than no change), and oxynitrides, the interface's own dipole and the other properties are unchecked.", "properties": {"barrier for holes": {"bar": "missed, with an error in a change of 0.63 eV, where 0.5 was allowed and predicting no change gives 1.03", "least_change_taken_as_resolved": "0.65 eV"}}, "failed": {"barrier for electrons": "an error in a change of 1.63 eV, against a bar of 0.50 and 1.60 for predicting no change"}}, "known_limit": "Against 12 measured cases on GaN and SiC, ten of this method's conduction edges were within about 0.8 eV, as often high as low. MgO's was about 3 eV too low, and that of an oxide of Al and Ti 1.5 eV too high. So a change in the barrier for electrons between insulators was no better than predicting none.", "caveats": ["By our own rule, a cell is partly crystallised if its cations' strongest Bragg peak is over half a perfect crystal's. Glassy ones have 0.15 to 0.4 of it, and some lie between.", "The hybrid's gaps of these glasses can miss those of real films by about 2 eV either way. Silica's is 9.9 eV against a measured 8.9 (Afanas'ev and Stesmans, 2000), and MgO's barriers on GaN are 2.3 eV for holes and 0.1 for electrons, against a measured 1.2 and 2.8 (Supardan and colleagues, 2019)."], "quench_ps": 14.1, "partly_crystallised": false, "density_g_cm3": 3.213, "optical_permittivity_zz": 3.189, "gap_ev": {"r2scan": 3.706, "hse06": 5.046, "dielectric_dependent_pbe0": 6.501, "dielectric_dependent_pbe0_with_vibrations": 5.866}, "cations": {"Al": {"anions_around": 4.667, "median_bond_angstrom": 1.815}, "Ti": {"anions_around": 5.444, "median_bond_angstrom": 1.941}}, "largest_force_left_ev_angstrom": 0.025, "structure_from_learned_potential": {"lattice_angstrom": [[10.984, 0.0, 0.0], [0.0, 10.984, 0.0], [0.0, 0.0, 10.984]], "sites_fractional": [["O", 0.8699, 0.729, 0.0343], ["Al", 0.922, 0.599, 0.9571], ["O", 0.7153, 0.6336, 0.4273], ["O", 0.6731, 0.988, 0.8261], ["Al", 0.1394, 0.6449, 0.3299], ["O", 0.1653, 0.3383, 0.0465], ["Ti", 0.8981, 0.2977, 0.315], ["Ti", 0.9486, 0.8698, 0.038], ["Al", 0.6002, 0.6701, 0.5383], ["O", 0.418, 0.276, 0.6425], ["O", 0.2007, 0.9608, 0.7622], ["Al", 0.6782, 0.3953, 0.4247], ["O", 0.3411, 0.968, 0.2365], ["Al", 0.2395, 0.8714, 0.1523], ["O", 0.1879, 0.5237, 0.2371], ["O", 0.1926, 0.3779, 0.4683], ["Al", 0.4843, 0.4368, 0.9482], ["Al", 0.6762, 0.6888, 0.0129], ["O", 0.0251, 0.5108, 0.0371], ["Ti", 0.1554, 0.9595, 0.5703], ["O", 0.0136, 0.8615, 0.8718], ["O", 0.2478, 0.1055, 0.9696], ["O", 0.2355, 0.6386, 0.4571], ["O", 0.1224, 0.9286, 0.0549], ["O", 0.4897, 0.6248, 0.4272], ["Al", 0.7093, 0.1958, 0.5733], ["O", 0.5221, 0.6192, 0.97], ["O", 0.8515, 0.903, 0.7041], ["Al", 0.9964, 0.5257, 0.7005], ["O", 0.709, 0.7142, 0.8447], ["O", 0.6383, 0.8226, 0.592], ["Al", 0.0586, 0.3645, 0.5469], ["O", 0.5946, 0.3881, 0.0696], ["O", 0.0127, 0.1718, 0.082], ["O", 0.9059, 0.3081, 0.9339], ["O", 0.5976, 0.4556, 0.2993], ["O", 0.0872, 0.8009, 0.6219], ["Al", 0.3564, 0.5251, 0.4508], ["Al", 0.4763, 0.3875, 0.2118], ["O", 0.3669, 0.4105, 0.3313], ["O", 0.032, 0.0654, 0.6178], ["Ti", 0.4983, 0.4241, 0.6834], ["Al", 0.9567, 0.0884, 0.4633], ["Al", 0.6715, 0.0026, 0.9845], ["O", 0.1576, 0.5711, 0.6902], ["Al", 0.2053, 0.3569, 0.313], ["Al", 0.7284, 0.4647, 0.1076], ["Ti", 0.1115, 0.0021, 0.8887], ["O", 0.9837, 0.6747, 0.3622], ["O", 0.1481, 0.7868, 0.254], ["O", 0.814, 0.0559, 0.5432], ["O", 0.0341, 0.3598, 0.7088], ["Al", 0.1745, 0.1842, 0.0943], ["O", 0.3665, 0.8169, 0.0626], ["O", 0.4818, 0.8325, 0.8294], ["Al", 0.8831, 0.1508, 0.9821], ["Al", 0.8766, 0.6018, 0.4645], ["O", 0.4028, 0.0464, 0.7571], ["O", 0.0577, 0.9576, 0.4211], ["O", 0.5126, 0.0505, 0.019], ["O", 0.5183, 0.2281, 0.2018], ["Al", 0.7036, 0.5452, 0.796], ["Al", 0.3162, 0.0884, 0.3427], ["O", 0.2561, 0.6125, 0.9599], ["Al", 0.8038, 0.9812, 0.279], ["Al", 0.5861, 0.1449, 0.3199], ["O", 0.6978, 0.2327, 0.3975], ["O", 0.8372, 0.473, 0.7396], ["O", 0.8315, 0.8729, 0.3968], ["O", 0.538, 0.7734, 0.2531], ["Ti", 0.429, 0.1261, 0.5956], ["O", 0.6467, 0.0113, 0.2494], ["Ti", 0.6383, 0.8446, 0.7672], ["O", 0.5862, 0.1012, 0.6019], ["Al", 0.89, 0.0629, 0.7033], ["Al", 0.4015, 0.1142, 0.9082], ["O", 0.2623, 0.0711, 0.4979], ["O", 0.6068, 0.5816, 0.6671], ["O", 0.0447, 0.3421, 0.2553], ["O", 0.9852, 0.5102, 0.5408], ["O", 0.2374, 0.1984, 0.2481], ["Al", 0.7953, 0.8645, 0.5522], ["O", 0.457, 0.125, 0.4085], ["Al", 0.2695, 0.5661, 0.7994], ["Al", 0.3502, 0.8847, 0.7402], ["O", 0.8381, 0.9869, 0.0097], ["Al", 0.9911, 0.8353, 0.3338], ["O", 0.8671, 0.7153, 0.5892], ["Al", 0.9595, 0.7815, 0.7247], ["O", 0.972, 0.0944, 0.8475], ["O", 0.718, 0.1619, 0.0123], ["O", 0.3861, 0.5165, 0.6062], ["O", 0.971, 0.6429, 0.8114], ["Al", 0.2196, 0.7056, 0.6091], ["O", 0.3789, 0.4462, 0.0906], ["O", 0.8404, 0.3613, 0.1573], ["Al", 0.4005, 0.7192, 0.9336], ["O", 0.632, 0.8492, 0.0464], ["O", 0.7704, 0.5361, 0.9641], ["O", 0.8303, 0.4357, 0.392], ["O", 0.973, 0.2506, 0.4719], ["Ti", 0.5059, 0.8931, 0.1595], ["O", 0.3074, 0.8513, 0.5869], ["O", 0.5996, 0.4244, 0.8269], ["Al", 0.6063, 0.6269, 0.3021], ["O", 0.8863, 0.1163, 0.3121], ["O", 0.378, 0.4572, 0.8254], ["Al", 0.8903, 0.3266, 0.7773], ["O", 0.6894, 0.6139, 0.1616], ["O", 0.8101, 0.2083, 0.7064], ["O", 0.6372, 0.3569, 0.5746], ["Al", 0.5729, 0.2201, 0.0472], ["O", 0.3082, 0.7227, 0.7766], ["Ti", 0.216, 0.4961, 0.0735], ["Al", 0.9915, 0.3512, 0.0735], ["O", 0.9245, 0.9006, 0.2037], ["O", 0.4591, 0.2594, 0.9395]]}, "structure_after_r2scan": {"lattice_angstrom": [[10.827, 0.047, -0.08], [0.047, 11.079, -0.101], [-0.08, -0.101, 11.007]], "sites_fractional": [["O", 0.8702, 0.7282, 0.0358], ["Al", 0.923, 0.5992, 0.9562], ["O", 0.7134, 0.6368, 0.4297], ["O", 0.6778, 0.9814, 0.8271], ["Al", 0.1381, 0.6466, 0.3274], ["O", 0.17, 0.3361, 0.0548], ["Ti", 0.8992, 0.2965, 0.3145], ["Ti", 0.9482, 0.8701, 0.0431], ["Al", 0.5907, 0.6619, 0.5391], ["O", 0.4131, 0.2766, 0.6427], ["O", 0.2003, 0.9575, 0.767], ["Al", 0.6749, 0.394, 0.4212], ["O", 0.3411, 0.9664, 0.2404], ["Al", 0.2384, 0.8709, 0.1554], ["O", 0.1892, 0.5271, 0.2342], ["O", 0.2027, 0.3913, 0.4647], ["Al", 0.4834, 0.4354, 0.9456], ["Al", 0.6792, 0.6902, 0.0155], ["O", 0.0266, 0.5084, 0.0347], ["Ti", 0.1555, 0.9575, 0.5719], ["O", 0.0112, 0.8604, 0.8753], ["O", 0.2473, 0.1032, 0.9707], ["O", 0.2328, 0.6399, 0.4561], ["O", 0.1203, 0.9312, 0.0598], ["O", 0.4842, 0.6157, 0.4234], ["Al", 0.7099, 0.2019, 0.5736], ["O", 0.5238, 0.6211, 0.9684], ["O", 0.8544, 0.9039, 0.6896], ["Al", 0.9923, 0.53, 0.6968], ["O", 0.7105, 0.7138, 0.846], ["O", 0.6329, 0.8129, 0.5932], ["Al", 0.0704, 0.3685, 0.5477], ["O", 0.5959, 0.3868, 0.0659], ["O", 0.0126, 0.1727, 0.0824], ["O", 0.91, 0.3072, 0.9335], ["O", 0.6004, 0.4566, 0.2932], ["O", 0.0871, 0.8027, 0.6224], ["Al", 0.3451, 0.5149, 0.4495], ["Al", 0.4776, 0.3885, 0.2057], ["O", 0.3683, 0.4058, 0.3239], ["O", 0.0374, 0.0694, 0.6188], ["Ti", 0.4945, 0.4241, 0.6827], ["Al", 0.9634, 0.0947, 0.4635], ["Al", 0.6714, 0.0014, 0.9853], ["O", 0.1556, 0.5746, 0.6866], ["Al", 0.2069, 0.3544, 0.3087], ["Al", 0.7284, 0.4665, 0.1082], ["Ti", 0.1094, 0.0003, 0.8916], ["O", 0.9804, 0.6747, 0.3623], ["O", 0.1446, 0.7864, 0.2529], ["O", 0.82, 0.0789, 0.5388], ["O", 0.0393, 0.3636, 0.7074], ["Al", 0.1756, 0.1818, 0.0957], ["O", 0.3656, 0.8174, 0.065], ["O", 0.4814, 0.8347, 0.8352], ["Al", 0.8831, 0.1515, 0.9791], ["Al", 0.8766, 0.5937, 0.4612], ["O", 0.4035, 0.0461, 0.7552], ["O", 0.059, 0.9574, 0.4219], ["O", 0.5124, 0.0522, 0.0159], ["O", 0.5169, 0.2297, 0.1963], ["Al", 0.7018, 0.5444, 0.7986], ["Al", 0.3142, 0.0862, 0.3467], ["O", 0.2528, 0.6146, 0.96], ["Al", 0.8012, 0.9835, 0.2886], ["Al", 0.5821, 0.149, 0.3165], ["O", 0.697, 0.2357, 0.3916], ["O", 0.8386, 0.4738, 0.7423], ["O", 0.8301, 0.8756, 0.4057], ["O", 0.5379, 0.7741, 0.2577], ["Ti", 0.43, 0.1267, 0.5963], ["O", 0.643, 0.012, 0.2519], ["Ti", 0.6364, 0.8406, 0.7683], ["O", 0.5894, 0.1037, 0.6028], ["Al", 0.8877, 0.0657, 0.6956], ["Al", 0.3996, 0.1143, 0.9057], ["O", 0.2652, 0.0673, 0.501], ["O", 0.6044, 0.5795, 0.6693], ["O", 0.0455, 0.3465, 0.254], ["O", 0.9872, 0.5057, 0.5377], ["O", 0.2345, 0.194, 0.2519], ["Al", 0.792, 0.8366, 0.5523], ["O", 0.4561, 0.1312, 0.4084], ["Al", 0.2659, 0.5689, 0.8], ["Al", 0.351, 0.8849, 0.7422], ["O", 0.8402, 0.9875, 0.0111], ["Al", 0.9882, 0.8344, 0.3364], ["O", 0.8705, 0.7007, 0.5951], ["Al", 0.9622, 0.783, 0.7286], ["O", 0.9694, 0.0904, 0.8452], ["O", 0.7186, 0.1614, 0.0099], ["O", 0.3839, 0.5186, 0.6045], ["O", 0.973, 0.6446, 0.8136], ["Al", 0.2211, 0.705, 0.6082], ["O", 0.3813, 0.4514, 0.0863], ["O", 0.8416, 0.363, 0.1577], ["Al", 0.3991, 0.7201, 0.9354], ["O", 0.6331, 0.8502, 0.0505], ["O", 0.7701, 0.5368, 0.9653], ["O", 0.8288, 0.4348, 0.3927], ["O", 0.9914, 0.254, 0.4649], ["Ti", 0.5076, 0.8921, 0.1645], ["O", 0.3096, 0.8484, 0.589], ["O", 0.599, 0.4231, 0.8255], ["Al", 0.6036, 0.6265, 0.3019], ["O", 0.8889, 0.1178, 0.312], ["O", 0.3747, 0.4583, 0.8232], ["Al", 0.8961, 0.3289, 0.778], ["O", 0.6896, 0.6153, 0.163], ["O", 0.8089, 0.2132, 0.7116], ["O", 0.6346, 0.3581, 0.5704], ["Al", 0.5725, 0.2203, 0.043], ["O", 0.3092, 0.7223, 0.7779], ["Ti", 0.2149, 0.4977, 0.0716], ["Al", 0.9933, 0.3508, 0.0754], ["O", 0.9161, 0.8984, 0.2089], ["O", 0.4564, 0.2593, 0.9352]]}, "run_times": ["r²SCAN and HSE06 on the channel's crystal in our DFT code (4 atoms): 11 s on 16 vCPUs (Intel Xeon).", "melt and quench of the insulator on the channel with PET-MAD, 10 runs (307 atoms): 902 to 2,682 s each on 16 vCPUs (AMD EPYC, Intel Xeon).", "r²SCAN relaxation of the stack in our DFT code, 10 runs (397 atoms): 417 to 800 s each on 16 vCPUs (AMD EPYC, Intel Xeon).", "melt, quench and vibrations of the glass with PET-MAD, on its energy's gradient, 6 runs (117 atoms): 2,584 to 2,956 s each on 4 vCPUs (Intel Xeon).", "r²SCAN relaxation of the glass in our DFT code, 6 runs (117 atoms): 108 to 408 s each on 16 vCPUs (AMD EPYC, Intel Xeon).", "levels of the glass in our DFT code, once with HSE06 and twice with dielectric-dependent PBE0, 6 runs (117 atoms): 160 to 321 s each on 16 vCPUs (AMD EPYC, Intel Xeon)."]}